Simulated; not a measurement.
{"formula": "YAlO3", "space_group": "Pnma", "property": "the electronic and static permittivities, Born charges and optical vibrations at Γ", "method": {"name": "the dielectric response, starting from the crystal as relaxed in r²SCAN+D4", "program": "our DFT code", "run_in": "r²SCAN+D4", "as_run": ["Our DFT code calculated the response to a field by perturbation theory in r²SCAN, and the vibrations at Γ from displacements in r²SCAN+D4, for the relaxed crystal."], "by_quantity": ["birefringence: r²SCAN, of the electrons alone, at long wavelengths; in size", "electronic permittivity: r²SCAN", "refractive index: r²SCAN, of the electrons alone, at long wavelengths"], "in_general": "Perturbation theory gives the electronic permittivity and, except in most magnets, the Born charges. Where it can't take the ground state's functional, another stands in. Harmonic vibrations give the ions' part. Against measurements, r²SCAN's electronic permittivity was typically 5% off (HSE06's 2%), at worst 31% high or 66% low, and the top frequency 3%. Across 120 crystals, r²SCAN's static permittivity was typically 4% off below 20, and 21% above. Our DFT code gives the electrons' response and force constants. A repeat uses VASP. Our own scripts take slopes where runs give only forces or Berry phases, impose symmetry and sum rules, find the modes, and apply Gonze and Lee's formulas."}, "notes": ["Our DFT code calculated the response to a field by perturbation theory in r²SCAN, and the vibrations at Γ from displacements in r²SCAN+D4, for the relaxed crystal."], "values": {"electronic_permittivity": "3.84 (in r²SCAN)", "static_permittivity": 16.5, "refractive_index": "1.961 (in r²SCAN)", "birefringence": "0.032 (in r²SCAN)", "lowest_optical_vibration_at_Γ_in_cm⁻¹": 132, "highest_vibration_at_Γ_without_the_longitudinal_shift_in_cm⁻¹": 745, "highest_vibration_at_Γ_with_the_longitudinal_shift_in_cm⁻¹": 769}, "structure": {"cell": {"a": 5.311, "b": 7.361, "c": 5.17}, "sites": [["Y", "4c", 0.0524, 0.25, 0.4881], ["Al", "4a", 0, 0, 0], ["O", "4c", 0.4786, 0.25, 0.5838], ["O", "8d", 0.2067, 0.5442, 0.7064]], "relaxed_in": "r²SCAN+D4", "starting_structure": "a calculated one from the Materials Project"}, "notes_on_the_results": {"notes": ["Electronic permittivity ε∞, with the ions held: 3.85 along a, 3.78 along b and 3.90 along c, with a mean of 3.84. Well below the gap and above the vibrations, the mean gives a refractive index of 1.961, and the birefringence is 0.032.", "Born charges in e, as means over directions: Y +3.87, Al +2.96, O1 −2.28 (principal values −2.54, −2.33 and −1.99), O2 −2.27.", "Static permittivity, with the ions free and the cell held: 16.0 along a, 16.2 along b and 17.2 along c, with a mean of 16.5. Of the 12.6 that the ions add to the mean, 2.69 comes from the vibration at 237 cm⁻¹ (kinetic energy 45% O, 42% Y and 13% Al), 2.66 from that at 227 cm⁻¹ (53% O, 37% Y and 10% Al) and 2.17 from that at 254 cm⁻¹ (46% Y, 39% O and 15% Al). The lowest vibration that adds 0.1 or more is at 166 cm⁻¹ (83% Y and 12% Al), and adds 0.22. The polar vibrations' mean frequency, weighted by what each adds and taken over inverse squares, is 272 cm⁻¹.", "Optical vibrations at Γ, without the longitudinal shift, run from 132 to 745 cm⁻¹, and number 57. The lowest one's kinetic energy is 89% Y, and the highest one's 100% O. With the field that a long polar wave brings, the highest frequency in any direction is 769 cm⁻¹, and that vibration's kinetic energy is 63% O and 33% Al."]}, "run_times": {"this_calculation": ["Our DFT code, r²SCAN+D4 finite-difference Γ-point phonons with their ground state (20 atoms, 54 k-points): 51 s on 16 vCPUs (Intel Xeon).", "Our DFT code, r²SCAN DFPT permittivity and Born charges with their ground state (20 atoms, 54 k-points, 54-point k-mesh for the density and further k-points of its own for the field's response): 18 s on 16 vCPUs (AMD EPYC).", "Together these used 18 vCPU-minutes."]}}